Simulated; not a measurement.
{"formula": "Bi2O3", "space_group": "P2_1/c", "property": "point defect", "of": {"defect": "C on O's site", "site": ["O", "4e", 0.2771, 0.1964, 0.2086]}, "method": {"name": "DD-RSH-CAM supercell at one k-point, with the atoms held where r²SCAN left them after a search in PBEsol, and corrected for its size", "program": "VASP 6.6.1, with our DFT code for the band gap and the permittivities, and pydefect 0.10.1 for the correction", "known_error": "Four deep acceptors' levels were 0.4 to 1.2 eV deeper than measured."}, "notes": ["VASP then ran DD-RSH-CAM on seven of the defect's structures and on the perfect cell, with the atoms held. Those are the states that were stable in r²SCAN or might become so, and the hybrid hasn't tested any other charge. The valence-band top is the perfect cell's highest level, moved by r²SCAN's step from its k-point to the true top, and the gap of 3.9 eV is DD-RSH-CAM's by our DFT code. These values leave out spin–orbit coupling, which narrows the ground state's gap by 0.28 eV. DD-RSH-CAM's share of exact exchange falls from 100% at short range to 17% at long range, which is the inverse of the crystal's electronic permittivity, and is half way between at 0.4 Å.", "In our tests on nine oxides of Zn, Cd or main-group metals, DD-RSH-CAM's gap was always wider than the measured one, by 0.7 eV on average. So this gap may be too wide, and levels may lie nearer one edge or both than is given.", "The remaining notes are on the crystal's structure and ground state.", "With spin–orbit coupling a gap in r²SCAN is usually too narrow, so it needn't be nearer the real one than the gap without."], "caution": "Some of these results are doubtful; see the notes after them.", "structure": {"cell": {"a": 5.869, "b": 8.224, "c": 7.514, "beta": 112.92}, "sites": [["Bi", "4e", 0.0239, 0.1822, 0.3624], ["Bi", "4e", 0.4588, 0.5418, 0.723], ["O", "4e", 0.2321, 0.5287, 0.991], ["O", "4e", 0.265, 0.5478, 0.373], ["O", "4e", 0.2771, 0.1964, 0.2086]], "relaxed_in": "r²SCAN", "starting_structure": "a measured one from the Crystallography Open Database"}, "values": {"host_band_gap_eV": 3.89, "stable_charges": [4, 3, 2, -2], "further_charges_may_be_stable": true, "transition_levels": [{"charges": "+4/+3", "above_valence_band_eV": 1.7, "below_conduction_band_eV": 2.19}, {"charges": "+3/+2", "above_valence_band_eV": 2.01, "below_conduction_band_eV": 1.88}, {"charges": "+2/-2", "above_valence_band_eV": 2.34, "below_conduction_band_eV": 1.55}]}, "ground_state": {"method": "r²SCAN", "program": "our DFT code", "energy_above_hull_meV_per_atom": 0, "magnetic_order": "none"}, "notes_on_the_results": {"notes": ["Charges from +4 to −2 were calculated, in a supercell of 60 atoms whose images lie 10.1 Å apart. There, at one mean-value k-point, away from Γ, VASP relaxed 25 defect structures with PBEsol, and then, with r²SCAN, the best at each charge that the defect held. A relaxation stops, often at its first step in the second functional, once it is predicted to gain under 4 meV more in the first or 8 meV in the second, and that gain is counted. One that runs out of steps may have up to 50 meV left. The size correction (after Kumagai and Oba) uses a static permittivity of 22 to 42 by axis. Of three sites it is on the one that is lowest at a charge of −2, by 0.10 and 0.33 eV in PBEsol. Its other charges were started only there, and on another site its levels may differ.", "As the Fermi level rises through the gap, the defect's charge goes from +4 to +3, then +2, then −2. (+4/+3) lies 1.70 eV above the valence-band top and 2.19 eV below the conduction-band bottom. (+3/+2) lies 2.01 eV above the valence-band top and 1.88 eV below the conduction-band bottom. (+2/−2) lies 2.34 eV above the valence-band top and 1.55 eV below the conduction-band bottom. It takes more than one electron at once (negative U), and there the charge +1 lies 0.32 eV higher, 0 lies 0.51 eV higher and −1 lies 0.33 eV higher.", "Counting from the valence-band top, the study from r²SCAN's energies, in HSE06's gap of 3.4 eV, has (+4/+3) at 1.16 eV; (+3/+2) at 1.50 eV; (+2/−2) at 1.83 eV. That puts (+4/+3) 2.21 eV, (+3/+2) 1.87 eV and (+2/−2) 1.54 eV below HSE06's conduction-band bottom.", "At a charge of −2, it has 4 Bi at 2.23 to 2.36 Å, where O had 4 Bi at 2.21 to 2.64 Å. At a charge of +2, it has 1 O at 1.22 Å, where O had 4 Bi at 2.21 to 2.64 Å, and lies 2.7 Å off the site, and one O atom has moved 0.9 Å away from the defect's site. At a charge of +3, with one unpaired electron and 68% of the atoms' spin on one Bi, one O and one C, it has 1 O at 1.19 Å, where O had 4 Bi at 2.21 to 2.64 Å, and lies 2.6 Å off the site, and one O atom has moved 0.8 Å away from the defect's site. At a charge of +4, it has 1 O at 1.16 Å, where O had 4 Bi at 2.21 to 2.64 Å, and lies 2.0 Å off the site, and one Bi atom has moved 1.1 Å away from the defect's site.", "At a charge of +4, DD-RSH-CAM leaves a force of 1.9 eV/Å, net of any in the perfect cell, on an atom, so that state might gain up to some tenths of an eV by relaxing.", "No charge more positive than +4 was calculated, though it may reach one, so a level may be missing. At a charge of +2, +3 and +4 it has moved so far that it is really an interstitial beside a vacancy. Only the nearest neighbours are listed, so longer bonds may be left out.", "The remaining notes are on the crystal's structure and ground state.", "Without spin–orbit coupling, a wide gap in r²SCAN of an oxide of Bi is typically within about 10% of the measured edge of absorption."]}, "run_times": {"this_property": ["Our DFT code, r²SCAN DFPT permittivity and Born charges with their ground state (20 atoms, 48 k-points, 48-point k-mesh for the density and further k-points of its own for the field's response): 25 s on 16 vCPUs (AMD EPYC).", "Our DFT code, RPA@r²SCAN dielectric matrix at one q-point with its ground state (20 atoms, 2 k-points, 1,393 empty bands, 150 eV screening cutoff): 38 s on 16 vCPUs (AMD EPYC).", "Our DFT code, DD-RSH-CAM single point (20 atoms, 36 k-points): 1.9 min on 16 vCPUs (AMD EPYC).", "Our DFT code, DD-RSH-CAM's screened stand-in single point with band energies (20 atoms, 36 k-points, bands at 4 k-points): 2.7 min on 16 vCPUs (AMD EPYC).", "Our DFT code, r²SCAN single point (20 atoms, 36 k-points): 8 s on 4 vCPUs (Intel Xeon).", "Our DFT code, HSE06 single point with band energies (20 atoms, 36 k-points, bands at 4 k-points): 87 s on 16 vCPUs (AMD EPYC).", "Our DFT code, r²SCAN single point with band energies (20 atoms, 60 k-points, bands at 4 k-points): 14 s on 4 vCPUs (Intel Xeon).", "Our DFT code, r²SCAN DFPT Γ-point phonons, permittivity and Born charges with their ground state (20 atoms, 48 k-points, 48-point k-mesh for the density and further k-points of its own for the field's response): 55 s on 16 vCPUs (AMD EPYC).", "pydefect, finite-size charge corrections, 33 runs: 2 to 3 s each on 4 vCPUs (AMD EPYC), summing to 82 s.", "Its runs, timed or not, include those on the perfect crystal, and the semilocal search for the defect's structures."]}}